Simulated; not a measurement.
{"formula": "MgRuAl11", "space_group": "C2/m", "property": "Mössbauer parameters", "of": {"nucleus": "99Ru"}, "method": {"name": "r²SCAN", "program": "dft", "known_error": "In our tests its isomer shifts missed 11 measured ones by 0.06 mm/s on average, of a range of 1.9."}, "notes": ["The parameters are for atoms at rest. Velocities are for the γ ray of 89.4 keV. The coupling is eQVzz, for the excited level's tabulated quadrupole moment Q of +231 mb (Stone, IAEA, INDC(NDS)-0833, 2021).", "The isomer shift is against Ru metal, from the density at the nucleus by a straight line that is fitted to the measured shifts of 11 sites. Four of those are complex ions, which we calculated in salts of our own choice. We haven't compared this nucleus's calculated couplings with measured ones."], "caution": "Some of these results are doubtful; see the notes after them.", "values": {"sites": {"Ru": {"isomer_shift_mm_per_s": -0.38, "quadrupole_coupling_mm_per_s": 0.07}}}, "structure": {"cell": {"a": 5.196, "b": 12.853, "c": 6.833, "beta": 110.5}, "sites": [["Mg", "2a", 0, 0, 0], ["Ru", "2d", 0, 0.5, 0.5], ["Al", "2c", 0, 0, 0.5], ["Al", "4e", 0.25, 0.25, 0], ["Al", "8j", 0.1012, 0.3943, 0.2165], ["Al", "8j", 0.1834, 0.1718, 0.3581]], "relaxed_in": "r²SCAN", "starting_structure": "a calculated one from the Alexandria database"}, "ground_state": {"method": "r²SCAN", "program": "dft", "energy_above_hull_meV_per_atom": 80, "magnetic_order": "none"}, "notes_on_the_results": {"notes": ["At Ru, a coarser mesh of k-points changes the quadrupole coupling by 0.02 mm/s.", "So its gradient, in 10²¹ V/m², isn't given as a value: Vzz = +0.96 at 78° to its shortest bond (to Al) and η = 0.34.", "By Löwdin's projections, Ru's d orbitals hold 7.73 electrons, and dxy + dx²−y² − (dxz + dyz)/2 − dz² is −0.10, with z along the axis of Vzz. These counts move charge from anions to cations, so they compare only between sites with like neighbours, and to about 0.03 electron. A positive imbalance makes Vzz more positive, but uneven p orbitals, which aren't counted, often outweigh it."]}, "run_times": {"this_property": ["r²SCAN single point with electric field gradients, 2 runs (13 atoms): 8 s (450 k-points) and 12 s (900 k-points) on 16 vCPUs (AMD EPYC).", "r²SCAN single point (13 atoms, 450 k-points): 13 s on 16 vCPUs (AMD EPYC).", "Together these used 8.8 vCPU-minutes."]}}